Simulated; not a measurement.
{"material": "amorphous Ta₂O₅", "defect": "Bi in place of Ta", "method": "These results are calculated by density functional theory, in the hybrid HSE06 unless a key names another functional. The film is modelled by 6 periodic cells, with no surface, which were chosen from 8 for a low energy and a wide gap. First the learned potential PET-MAD-S 1.6 quenched them from the melt at about 70 K/ps, with springs to keep hot anions from pairing. r²SCAN then aged each by keeping whichever of over 100 local disturbances lowered it, and r²SCAN+rVV10 relaxed it to zero stress. Plain r²SCAN then relaxed its atoms once more. Each site is a random Ta atom of a cell. The film only relaxes about the defect, and isn't melted or annealed with it, so an impurity that was there during growth may be bonded otherwise. Our plane-wave PAW DFT code relaxed each charge at fixed volume and spin, first in r²SCAN (500 eV) from distorted starts and from the neighbouring charges' structures, and then in HSE06 (450 eV) from the best of those, at Γ. Spin–orbit coupling and zero-point motion are left out. Charged cells have Kumagai and Oba's correction, and vertical levels that of Gake et al., both in our own code, with the film's dielectric constants from perturbation theory in r²SCAN, at Γ in one to three of its cells.", "known_error": "In our tests, mostly on vacancies, H and main-group guests in oxides and nitrides, a site's thermodynamic level in HSE06 moved by 0.05 eV in VASP at the same structures (root mean square), by 0.2 in a cell four times as large, and by 0.2 with 60% more starts, which moved a mean of six sites by 0.1. Most hardly moved, and a few by 1 eV or more. Those starts moved HSE06's vertical levels by 0.4 eV, and formation energies in both HSE06 and r²SCAN by 0.2, apart from two sites in Si₃N₄. Where we compared them, HSE06's gaps of such cells lay from about 1.5 eV under measured ones (SiO₂ and AlN) to about 1 over (Nb₂O₅), so whether a level near an edge is in a real film's gap isn't settled.", "check_against_measurements": "In HSE06, eleven vertical levels in amorphous oxides were 0.9 eV from measured absorption, photoemission and detrapping energies (root mean square), which misses our bar of 0.6, though an absorption also has the attraction that these leave out. The error in a change was 1.2 eV, against 2.1 for predicting none. HSE06's thermodynamic levels in two silicate glasses failed against redox potentials in melts: under 80% of pairs were in order, and changes were worse than predicting none. A melt compensates each charge and these cells don't, and the errors follow the defect's charge, by about 1 eV for each unit.", "definitions": "A level is the Fermi level at which two relaxed charges are equal in energy, whatever barrier lies between them. A vertical level keeps the atoms of its first charge, and has no attraction between electron and hole. Each method's edges are its own highest filled and lowest empty levels of the same cell with nothing added. They can be tail states, and they and the film's own traps can lie on the miscoordinated atoms that a fast quench leaves. U is the level at which a charge gains an electron less that at which it loses one. It is given only at sites where every carrier is on or beside the defect, and the spin on the Bi changes in both steps with no bond between anions made or broken, so its mean needn't be the difference of the mean levels. A carrier counts as spread if under about half of it lies in a sphere of 15 atoms' volume. So small a cell can't hold a shallow, hydrogen-like state. A state with no unpaired electron is spin-restricted. Each method has its own state of each charge, which is the lowest that it found, except that one with a spread carrier has to be 0.7 eV lower to count, and one with a carrier trapped elsewhere 0.5 eV. Charges that weren't tried can be lower, as the film itself can trap further carriers. A bond is any contact within 0.45 Å of the covalent radii's sum that no third atom bridges at over 80°. Formation energies have the Fermi level at the method's own valence edge, and exchange atoms with rhombohedral Bi and bcc Ta. They leave out what the glass itself gained, where undoing the defect shows a gain. If the Bi held all the change, its formal valence would be the charge plus 5. An atom's spin or share is that in its Voronoi cell.", "charges_tried": ["+1", "0", "−1", "−2", "−3"], "site": "2 of 6", "place_angstrom": [11.29, 4.23, 10.46], "bonds_of_the_Ta_that_was_there_in_r2scan": "O at 1.88, O at 1.99, O at 2.01, O at 2.12, O at 2.20, O at 2.26, O at 2.29, O at 2.35 Å", "the_host_cells_atoms_by_number_of_bonds_in_r2scan": {"O": {"2": 39, "3": 36}, "Ta": {"5": 3, "6": 19, "7": 7, "8": 1}}, "structure_before_relaxing_made_from_the_r2scan_host": {"lattice_angstrom": [[10.972, 0.326, 0.178], [0.326, 10.692, 0.306], [0.178, 0.302, 11.403]], "positions_angstrom": {"O1": [9.12, 1.11, 5.41], "O2": [6.64, 9.66, 9.04], "O3": [6.94, 6.23, 7.43], "O4": [2.41, 11.3, 6.2], "O5": [-0.69, 6.85, 5.86], "O6": [0.71, 10.57, 8.87], "O7": [4.7, 2.61, 10.35], "O8": [5.0, 7.22, 8.99], "O9": [5.05, 10.96, 4.93], "O10": [4.13, 5.21, 5.41], "O11": [1.78, 2.2, 9.85], "O12": [7.24, 2.14, 0.61], "O13": [6.12, 8.64, 3.87], "O14": [2.3, 6.56, 7.61], "O15": [3.1, 6.68, 10.69], "O16": [1.21, -0.17, 0.06], "O17": [9.2, 5.9, 4.28], "O18": [11.85, 8.94, 10.78], "O19": [10.72, 2.73, 11.84], "O20": [6.11, 3.66, 3.48], "O21": [3.36, 7.73, 4.37], "O22": [10.75, 1.38, 3.61], "O23": [0.74, 7.41, 3.54], "O24": [1.09, 4.45, 0.43], "O25": [10.9, 8.22, 8.24], "O26": [6.83, 5.93, 4.72], "O27": [7.34, 10.65, 6.46], "O28": [9.76, 2.86, 9.66], "O29": [2.49, 4.42, 9.53], "O30": [5.36, 8.13, 11.57], "O31": [5.08, 6.54, 2.51], "O32": [4.83, 9.87, 7.11], "O33": [9.37, 0.71, 1.64], "O34": [8.5, 4.32, 6.14], "O35": [7.92, 8.31, 6.05], "O36": [9.06, 9.84, 4.25], "O37": [0.17, 4.16, 8.31], "O38": [1.68, 2.04, 1.8], "O39": [10.62, 2.53, 6.91], "O40": [9.73, 5.13, 11.0], "O41": [7.64, 4.14, 8.94], "O42": [5.32, 7.67, 6.09], "O43": [-1.21, 10.54, 10.7], "O44": [2.3, 7.06, 1.43], "O45": [9.37, 5.84, 7.84], "O46": [1.03, 5.11, 5.94], "O47": [9.27, 8.24, 10.52], "O48": [0.05, 4.51, 2.79], "O49": [8.17, 2.11, 7.61], "O50": [3.13, 0.96, 8.37], "O51": [4.05, 9.06, 2.14], "O52": [7.53, 6.54, 10.31], "O53": [1.52, 9.93, 2.88], "O54": [2.13, 5.14, 3.78], "O55": [3.35, 3.11, 3.4], "O56": [2.87, 3.1, 7.06], "O57": [10.34, 6.9, 1.13], "O58": [4.72, 1.64, 1.7], "O59": [1.23, 2.74, 4.7], "O60": [5.44, 5.37, 10.97], "O61": [3.26, 9.29, 9.56], "O62": [6.61, 10.23, 1.36], "O63": [3.38, 4.55, 1.39], "O64": [5.05, 10.72, 10.9], "O65": [4.38, 2.5, 5.35], "O66": [4.72, 4.62, 8.47], "O67": [7.19, 1.25, 9.94], "O68": [7.52, 7.62, 1.45], "O69": [7.94, 5.13, 1.75], "O70": [11.21, 10.17, 6.13], "O71": [0.66, 6.06, 9.71], "O72": [6.82, 1.14, 3.43], "O73": [8.72, 3.01, 3.49], "O74": [9.09, 10.19, 8.16], "O75": [5.35, 1.66, 7.69], "Ta76": [2.46, 8.34, 2.86], "Ta77": [4.45, 6.31, 12.17], "Ta78": [7.82, 4.61, 3.48], "Ta79": [5.12, 9.08, 9.89], "Ta80": [0.24, 5.82, 4.24], "Ta81": [0.33, 6.09, 7.58], "Ta82": [2.77, 3.79, 5.21], "Ta83": [5.98, 8.61, 1.94], "Ta84": [0.95, 6.64, -0.04], "Ta85": [8.39, 6.34, 6.15], "Ta86": [1.78, 3.88, 2.24], "Ta87": [0.42, 0.71, 1.55], "Ta88": [5.6, 1.16, 0.05], "Ta89": [8.83, 1.56, -0.27], "Ta90": [9.37, 9.85, 6.15], "Ta91": [8.78, 6.74, 11.74], "Ta92": [8.68, 1.03, 3.46], "Ta93": [0.26, 1.14, 5.36], "Ta94": [10.26, 9.46, 9.58], "Ta95": [5.11, 2.06, 3.51], "Ta96": [3.45, 2.87, 8.94], "Ta97": [7.32, 11.47, 8.37], "Ta98": [3.45, 6.04, 8.92], "Ta99": [6.5, 5.53, 9.11], "Ta100": [6.09, 9.38, 5.7], "Ta101": [3.84, 0.93, 6.44], "Ta102": [4.97, 6.63, 4.59], "Ta103": [2.15, 10.82, 9.91], "Ta104": [9.28, 3.69, 7.79], "Bi105": [11.29, 4.23, 10.46]}}, "gap_in_hse06_ev": 4.84, "gap_in_r2scan_ev": 3.73, "levels": [{"charges": "+1/0", "above_valence_edge_in_hse06_ev": 1.31, "below_conduction_edge_in_hse06_ev": 3.53, "above_valence_edge_in_r2scan_ev": 0.17, "notes_on_hse06": ["Here a carrier lies mainly on the film's atoms beyond the defect's first neighbours at charge +1, in a trap that the film has anyway or that the defect made."]}, {"charges": "0/−1", "above_valence_edge_in_hse06_ev": 2.06, "below_conduction_edge_in_hse06_ev": 2.78, "above_valence_edge_in_r2scan_ev": 1.18}, {"charges": "−1/−2", "above_valence_edge_in_hse06_ev": 1.31, "below_conduction_edge_in_hse06_ev": 3.53, "above_valence_edge_in_r2scan_ev": 0.74}, {"charges": "−2/−3", "above_valence_edge_in_hse06_ev": 4.63, "below_conduction_edge_in_hse06_ev": 0.22, "above_valence_edge_in_r2scan_ev": 3.76, "notes_on_hse06": ["Here a carrier lies mainly on the film's atoms beyond the defect's first neighbours at charge −3, in a trap that the film has anyway or that the defect made."]}, {"charges": "0/−2", "above_valence_edge_in_hse06_ev": 1.69, "below_conduction_edge_in_hse06_ev": 3.16, "above_valence_edge_in_r2scan_ev": 0.96}], "vertical_levels": [{"from_charge": "0", "to_charge": "+1", "above_valence_edge_in_hse06_ev": 0.35, "below_conduction_edge_in_hse06_ev": 4.5}, {"from_charge": "−1", "to_charge": "0", "above_valence_edge_in_hse06_ev": 0.67, "below_conduction_edge_in_hse06_ev": 4.18}, {"from_charge": "−1", "to_charge": "−2", "above_valence_edge_in_hse06_ev": 2.3, "below_conduction_edge_in_hse06_ev": 2.55}, {"from_charge": "−2", "to_charge": "−1", "above_valence_edge_in_hse06_ev": 0.51, "below_conduction_edge_in_hse06_ev": 4.33}], "states_in_hse06": [{"charge": "+1", "unpaired_electrons": 1, "carriers": "some trapped elsewhere in the film", "lowest_of_the_charges_tried_at_fermi_levels": "below 1.31 eV", "formation_energy_in_r2scan_ev": 8.03, "correction_included_in_hse06_ev": 0.1, "bonds_of_the_added_Bi": "O at 2.14, O at 2.17, O at 2.19, O at 2.52, O at 2.57 Å", "new_bonds_between_anions": ["O37–O45 at 1.32 Å"], "atoms_with_most_spin": [{"atom": "O45", "spin": 0.57, "from_the_added_atom_angstrom": 3.2, "bonds": "O at 1.32, Ta at 2.14 Å"}, {"atom": "O37", "spin": 0.32, "from_the_added_atom_angstrom": 2.6, "bonds": "O at 1.32, Ta at 2.16, Ta at 2.35 Å"}], "other_minima": [{"uncorrected_energy_over_this_in_hse06_ev": 0.54, "unpaired_electrons": 1, "carriers": "on or beside the defect"}, {"uncorrected_energy_over_this_in_hse06_ev": 0.84, "unpaired_electrons": 1}], "unpaired_electrons_tried_in_either_method": [1], "starts": {"HSE06": 5, "r²SCAN": 17}, "largest_force_ev_per_angstrom": 0.023, "relaxed_positions_of_atoms_that_moved_over_0.15_angstrom": {"O1": [9.06, 1.28, 5.37], "O2": [6.61, 9.53, 8.95], "O3": [7.3, 6.42, 7.57], "O4": [2.39, 11.35, 5.89], "O5": [-0.72, 6.53, 5.99], "O6": [0.71, 10.73, 9.01], "O7": [4.87, 2.64, 10.3], "O11": [2.24, 1.89, 10.09], "O14": [2.63, 6.79, 7.49], "O15": [3.3, 6.54, 10.8], "O18": [12.0, 9.02, 10.64], "O19": [10.59, 2.58, 11.87], "O23": [0.75, 7.32, 3.68], "O24": [1.24, 4.67, 0.46], "O25": [11.11, 8.51, 7.99], "O28": [9.55, 2.64, 9.6], "O29": [2.68, 4.24, 9.19], "O34": [8.71, 4.59, 6.45], "O35": [8.04, 8.41, 5.99], "O37": [-0.44, 4.7, 8.07], "O38": [1.59, 2.1, 1.69], "O39": [10.58, 2.47, 7.07], "O40": [9.75, 5.3, 11.07], "O41": [7.73, 4.25, 9.0], "O43": [-1.28, 10.35, 10.76], "O44": [2.23, 7.2, 1.41], "O45": [9.86, 6.11, 8.6], "O46": [1.32, 5.24, 6.0], "O47": [9.52, 8.12, 10.27], "O49": [7.74, 2.11, 7.35], "O50": [2.95, 0.76, 8.18], "O52": [7.49, 6.79, 10.38], "O55": [3.23, 2.96, 3.47], "O56": [2.93, 2.9, 7.0], "O57": [10.46, 7.1, 1.04], "O59": [1.08, 2.94, 4.86], "O60": [5.69, 5.24, 11.09], "O61": [3.34, 9.11, 9.55], "O63": [3.51, 4.55, 1.52], "O66": [4.93, 4.8, 8.45], "O68": [7.64, 7.73, 1.49], "O69": [7.88, 5.22, 1.62], "O70": [11.15, 10.33, 6.13], "O71": [1.21, 6.22, 9.45], "O75": [5.17, 1.56, 7.83], "Ta77": [4.66, 6.19, 12.19], "Ta78": [7.78, 4.68, 3.32], "Ta81": [0.72, 6.44, 7.52], "Ta85": [8.3, 6.45, 5.98], "Ta89": [8.78, 1.4, -0.27], "Ta90": [9.32, 10.04, 6.16], "Ta91": [8.89, 6.82, 11.67], "Ta96": [3.57, 2.57, 8.91], "Ta97": [7.13, 11.32, 8.44], "Ta99": [6.58, 5.66, 9.16], "Ta101": [3.74, 0.91, 6.32], "Ta103": [2.22, 10.63, 9.99], "Ta104": [9.0, 3.31, 7.8], "Bi105": [11.41, 4.07, 10.52]}}, {"charge": "0", "unpaired_electrons": 0, "lowest_of_the_charges_tried_at_fermi_levels": "above 1.31 eV and below 1.69 eV", "formation_energy_in_r2scan_ev": 8.19, "bonds_of_the_added_Bi": "O at 2.12, O at 2.23, O at 2.24, O at 2.48, O at 2.53, O at 2.53 Å", "new_bonds_between_anions": ["O37–O45 at 1.45 Å"], "other_minima": [{"uncorrected_energy_over_this_in_hse06_ev": 0.15, "unpaired_electrons": 0}], "unpaired_electrons_tried_in_either_method": [0], "starts": {"HSE06": 2, "r²SCAN": 18}, "largest_force_ev_per_angstrom": 0.03, "relaxed_positions_of_atoms_that_moved_over_0.15_angstrom": {"O3": [7.18, 6.36, 7.5], "O4": [2.4, 11.32, 5.9], "O5": [-0.7, 6.59, 5.88], "O6": [0.73, 10.72, 8.98], "O7": [4.87, 2.65, 10.3], "O11": [2.26, 1.9, 10.07], "O14": [2.54, 6.75, 7.49], "O15": [3.28, 6.55, 10.78], "O18": [12.0, 9.02, 10.63], "O19": [10.57, 2.57, 11.88], "O24": [1.24, 4.69, 0.48], "O25": [11.03, 8.46, 7.99], "O28": [9.56, 2.66, 9.62], "O29": [2.62, 4.23, 9.16], "O33": [9.35, 0.56, 1.69], "O34": [8.71, 4.57, 6.4], "O37": [-0.4, 4.61, 8.05], "O39": [10.6, 2.43, 7.07], "O40": [9.7, 5.27, 11.08], "O43": [-1.26, 10.38, 10.75], "O44": [2.27, 7.21, 1.38], "O45": [9.8, 6.13, 8.47], "O46": [1.28, 5.22, 5.95], "O47": [9.48, 8.16, 10.3], "O49": [7.83, 2.11, 7.38], "O50": [2.99, 0.78, 8.17], "O52": [7.47, 6.77, 10.33], "O55": [3.24, 2.97, 3.45], "O56": [2.93, 2.9, 6.98], "O57": [10.45, 7.08, 1.02], "O59": [1.1, 2.89, 4.84], "O60": [5.68, 5.26, 11.08], "O61": [3.34, 9.13, 9.54], "O63": [3.52, 4.54, 1.51], "O66": [4.87, 4.75, 8.47], "O69": [7.86, 5.22, 1.63], "O71": [1.17, 6.22, 9.49], "O75": [5.2, 1.59, 7.81], "Ta77": [4.64, 6.2, 12.18], "Ta78": [7.79, 4.67, 3.32], "Ta81": [0.58, 6.35, 7.49], "Ta85": [8.32, 6.42, 6.0], "Ta89": [8.78, 1.41, -0.26], "Ta90": [9.34, 10.0, 6.18], "Ta91": [8.87, 6.81, 11.63], "Ta96": [3.59, 2.6, 8.9], "Ta97": [7.16, 11.36, 8.42], "Ta101": [3.75, 0.92, 6.31], "Ta103": [2.24, 10.65, 9.98], "Ta104": [9.07, 3.37, 7.82]}}, {"charge": "−1", "unpaired_electrons": 1, "carriers": "on or beside the defect", "formation_energy_in_r2scan_ev": 9.37, "correction_included_in_hse06_ev": -0.01, "bonds_of_the_added_Bi": "O at 2.10, O at 2.19, O at 2.19, O at 2.23, O at 2.39, O at 2.42, O at 2.50 Å", "atoms_with_most_spin": [{"atom": "Bi105", "spin": 0.22}, {"atom": "O37", "spin": 0.14, "from_the_added_atom_angstrom": 2.2, "bonds": "Ta at 2.06, Ta at 2.06, Bi at 2.19 Å"}, {"atom": "O19", "spin": 0.14, "from_the_added_atom_angstrom": 2.2, "bonds": "Ta at 2.03, Ta at 2.04, Bi at 2.19 Å"}], "other_minima": [{"uncorrected_energy_over_this_in_hse06_ev": 2.37, "unpaired_electrons": 1, "carriers": "some trapped elsewhere in the film"}], "unpaired_electrons_tried_in_either_method": [1], "starts": {"HSE06": 2, "r²SCAN": 15}, "largest_force_ev_per_angstrom": 0.039, "relaxed_positions_of_atoms_that_moved_over_0.15_angstrom": {"O4": [2.42, 11.31, 6.04], "O5": [-0.99, 7.48, 5.4], "O6": [0.73, 10.7, 8.95], "O11": [2.08, 1.97, 10.0], "O14": [2.43, 6.38, 7.47], "O15": [3.22, 6.58, 10.78], "O18": [12.0, 9.07, 10.71], "O19": [10.56, 2.63, 11.93], "O20": [6.03, 3.72, 3.34], "O22": [10.71, 1.55, 3.61], "O23": [0.79, 7.53, 3.42], "O24": [1.18, 4.72, 0.54], "O25": [11.27, 8.43, 8.14], "O28": [9.62, 2.66, 9.71], "O29": [2.56, 4.23, 9.44], "O34": [8.7, 4.53, 6.43], "O35": [7.7, 8.37, 6.11], "O36": [8.89, 9.92, 4.21], "O37": [-0.16, 4.33, 8.31], "O38": [1.55, 2.22, 1.71], "O39": [10.61, 2.36, 7.05], "O40": [9.69, 5.27, 11.03], "O43": [-1.24, 10.36, 10.73], "O44": [2.32, 7.3, 1.36], "O45": [9.44, 6.66, 7.74], "O46": [0.6, 5.49, 5.98], "O47": [9.5, 8.11, 10.27], "O48": [0.01, 4.68, 2.79], "O49": [8.05, 2.03, 7.56], "O50": [3.07, 0.82, 8.28], "O52": [7.47, 6.7, 10.29], "O53": [1.65, 10.14, 3.05], "O54": [2.03, 5.14, 3.95], "O57": [10.4, 7.09, 1.05], "O59": [1.14, 2.87, 4.91], "O60": [5.58, 5.25, 11.1], "O63": [3.41, 4.7, 1.63], "O71": [1.06, 6.2, 9.62], "Ta76": [2.5, 8.5, 2.85], "Ta80": [0.14, 6.02, 4.2], "Ta81": [0.37, 6.24, 7.75], "Ta84": [1.04, 6.77, -0.01], "Ta85": [8.4, 6.51, 6.17], "Ta86": [1.73, 4.02, 2.29], "Ta89": [8.76, 1.38, -0.24], "Ta90": [9.41, 9.69, 6.03], "Ta91": [8.84, 6.81, 11.62], "Ta94": [10.36, 9.51, 9.46], "Ta96": [3.57, 2.67, 8.92], "Ta103": [2.2, 10.67, 10.0], "Ta104": [9.23, 3.48, 7.87], "Bi105": [11.37, 4.11, 10.53]}}, {"charge": "−2", "unpaired_electrons": 0, "carriers": "on or beside the defect", "lowest_of_the_charges_tried_at_fermi_levels": "above 1.69 eV and below 4.63 eV", "formation_energy_in_r2scan_ev": 10.11, "correction_included_in_hse06_ev": 0.1, "bonds_of_the_added_Bi": "O at 2.13, O at 2.27, O at 2.29, O at 2.33, O at 2.46, O at 2.52, O at 2.52 Å", "unpaired_electrons_tried_in_either_method": [0, 2], "starts": {"HSE06": 1, "r²SCAN": 34}, "largest_force_ev_per_angstrom": 0.027, "relaxed_positions_of_atoms_that_moved_over_0.15_angstrom": {"O4": [2.42, 11.3, 5.97], "O5": [-1.0, 7.5, 5.35], "O6": [0.75, 10.72, 9.01], "O7": [4.9, 2.64, 10.32], "O11": [2.28, 1.86, 10.13], "O14": [2.43, 6.36, 7.53], "O15": [3.2, 6.54, 10.72], "O16": [1.2, -0.25, 0.2], "O18": [12.03, 9.06, 10.7], "O19": [10.5, 2.57, 11.97], "O20": [6.01, 3.71, 3.34], "O22": [10.7, 1.57, 3.62], "O23": [0.8, 7.49, 3.35], "O24": [1.2, 4.79, 0.62], "O25": [11.28, 8.43, 8.15], "O28": [9.59, 2.63, 9.69], "O29": [2.65, 4.2, 9.37], "O33": [9.37, 0.51, 1.77], "O34": [8.7, 4.54, 6.42], "O35": [7.69, 8.38, 6.12], "O36": [8.83, 9.91, 4.24], "O37": [-0.22, 4.35, 8.22], "O38": [1.51, 2.22, 1.7], "O39": [10.6, 2.31, 7.06], "O40": [9.64, 5.27, 11.1], "O41": [7.78, 4.26, 8.99], "O43": [-1.23, 10.33, 10.75], "O44": [2.4, 7.29, 1.32], "O45": [9.45, 6.72, 7.71], "O46": [0.62, 5.54, 5.96], "O47": [9.51, 8.13, 10.28], "O49": [8.0, 2.07, 7.53], "O50": [3.0, 0.79, 8.21], "O52": [7.47, 6.76, 10.31], "O53": [1.62, 10.11, 3.07], "O54": [2.04, 5.13, 3.94], "O55": [3.22, 2.98, 3.44], "O56": [2.97, 2.95, 7.03], "O57": [10.4, 7.13, 1.07], "O59": [1.13, 2.88, 4.96], "O60": [5.56, 5.31, 11.07], "O61": [3.35, 9.15, 9.53], "O63": [3.45, 4.65, 1.63], "O66": [4.89, 4.65, 8.47], "O71": [0.93, 6.15, 9.68], "O75": [5.25, 1.6, 7.8], "Ta76": [2.51, 8.5, 2.83], "Ta80": [0.14, 6.02, 4.18], "Ta81": [0.37, 6.22, 7.76], "Ta85": [8.41, 6.52, 6.16], "Ta86": [1.73, 4.01, 2.29], "Ta89": [8.78, 1.36, -0.24], "Ta90": [9.4, 9.69, 6.04], "Ta91": [8.85, 6.83, 11.64], "Ta94": [10.39, 9.52, 9.47], "Ta96": [3.6, 2.59, 8.94], "Ta98": [3.48, 5.88, 8.92], "Ta103": [2.24, 10.64, 10.03], "Ta104": [9.25, 3.49, 7.86], "Bi105": [11.35, 4.12, 10.55]}}, {"charge": "−3", "unpaired_electrons": 1, "carriers": "some trapped elsewhere in the film", "lowest_of_the_charges_tried_at_fermi_levels": "above 4.63 eV", "formation_energy_in_r2scan_ev": 13.87, "correction_included_in_hse06_ev": 0.2, "bonds_of_the_added_Bi": "O at 2.16, O at 2.28, O at 2.30, O at 2.32, O at 2.49, O at 2.49, O at 2.50 Å", "atoms_with_most_spin": [{"atom": "Ta96", "spin": 0.34, "from_the_added_atom_angstrom": 3.7, "bonds": "O at 1.94, O at 1.97, O at 1.97, O at 2.03, O at 2.08, O at 2.21, O at 2.50 Å"}, {"atom": "Ta101", "spin": 0.22, "from_the_added_atom_angstrom": 5.9, "bonds": "O at 1.88, O at 1.92, O at 1.95, O at 2.01, O at 2.17, O at 2.20, O at 2.51 Å"}], "other_minima": [{"uncorrected_energy_over_this_in_hse06_ev": 0.3, "unpaired_electrons": 1}], "unpaired_electrons_tried_in_either_method": [1], "starts": {"HSE06": 3, "r²SCAN": 31}, "largest_force_ev_per_angstrom": 0.015, "relaxed_positions_of_atoms_that_moved_over_0.15_angstrom": {"O2": [6.67, 9.51, 8.99], "O4": [2.41, 11.31, 5.92], "O5": [-1.0, 7.48, 5.35], "O6": [0.73, 10.69, 9.01], "O7": [4.9, 2.59, 10.31], "O11": [2.26, 1.82, 10.09], "O14": [2.43, 6.35, 7.55], "O15": [3.21, 6.55, 10.72], "O16": [1.2, -0.29, 0.21], "O18": [12.03, 9.02, 10.7], "O19": [10.51, 2.54, 11.95], "O22": [10.68, 1.53, 3.59], "O23": [0.79, 7.5, 3.34], "O24": [1.2, 4.76, 0.62], "O25": [11.3, 8.39, 8.15], "O28": [9.6, 2.6, 9.68], "O29": [2.7, 4.19, 9.44], "O33": [9.35, 0.51, 1.74], "O34": [8.7, 4.52, 6.43], "O35": [7.69, 8.35, 6.1], "O36": [8.83, 9.89, 4.22], "O37": [-0.21, 4.32, 8.22], "O38": [1.51, 2.2, 1.71], "O39": [10.63, 2.32, 7.03], "O40": [9.66, 5.24, 11.12], "O41": [7.79, 4.24, 8.98], "O43": [-1.23, 10.3, 10.75], "O44": [2.4, 7.25, 1.34], "O45": [9.47, 6.7, 7.7], "O46": [0.64, 5.52, 5.95], "O47": [9.51, 8.09, 10.29], "O49": [8.03, 2.03, 7.53], "O50": [2.93, 0.76, 8.17], "O52": [7.47, 6.71, 10.33], "O53": [1.63, 10.11, 3.07], "O54": [2.03, 5.16, 3.92], "O55": [3.23, 3.0, 3.45], "O57": [10.4, 7.1, 1.08], "O59": [1.09, 2.88, 4.83], "O60": [5.54, 5.29, 11.06], "O61": [3.36, 9.15, 9.54], "O63": [3.44, 4.63, 1.62], "O66": [4.92, 4.63, 8.43], "O67": [7.22, 1.06, 9.94], "O71": [0.91, 6.12, 9.69], "O74": [9.16, 10.09, 8.06], "O75": [5.3, 1.52, 7.85], "Ta76": [2.51, 8.49, 2.83], "Ta79": [5.18, 8.95, 9.91], "Ta80": [0.14, 6.02, 4.17], "Ta81": [0.39, 6.18, 7.77], "Ta85": [8.42, 6.51, 6.16], "Ta89": [8.77, 1.33, -0.25], "Ta90": [9.39, 9.68, 6.02], "Ta94": [10.39, 9.47, 9.47], "Ta96": [3.61, 2.54, 8.85], "Ta97": [7.28, 11.32, 8.36], "Ta98": [3.49, 5.82, 8.94], "Ta103": [2.22, 10.62, 10.04], "Ta104": [9.26, 3.46, 7.85], "Bi105": [11.4, 4.09, 10.54]}}]}